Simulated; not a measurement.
{"formula": "K3Si(NO3)F6", "space_group": "P6_3/mmc", "property": "elastic stiffness", "method": {"name": "r²SCAN, from the stresses under strains of about 1% with the atoms relaxed, at 0 K", "program": "dft", "known_error": "In our tests of r²SCAN on semiconductors and insulators without moments, the bulk modulus was typically 6% from the measured one (167 crystals), and the shear modulus 4%, mostly too high (57)."}, "notes": ["The constants are the independent ones, in Voigt's notation, with x along a and y in the plane of a and b.", "The first three moduli are a polycrystal's, as Hill's means of Reuss's and Voigt's bounds, and they give the sound speeds and the Debye temperature. The hydrostatic bulk modulus is a single crystal's, in the limit of zero pressure. The minimum conductivity is Cahill's estimate of what vibrations alone would carry in the same solid fully disordered, at high temperature, and isn't the crystal's.", "An elastically stable crystal can still have unstable vibrations.", "The remaining notes are on the crystal's structure and ground state.", "The gap in r²SCAN is typically 20 to 30% too narrow, by our tests."], "values": {"bulk_modulus_GPa": 26.1, "shear_modulus_GPa": 14.1, "young_modulus_GPa": 35.8, "poisson_ratio": 0.27, "elastically_stable": true, "elastic_constants_GPa": {"C11": 54.1, "C12": 21.3, "C13": 10.1, "C33": 46.5, "C44": 9.9}, "density_g_per_cm3": 2.76, "hydrostatic_bulk_modulus_GPa": 25.8, "bulk_modulus_bounds_GPa": [25.8, 26.4], "shear_modulus_bounds_GPa": [13.4, 14.8], "universal_anisotropy_index": 0.55, "bulk_over_shear_modulus": 1.85, "young_moduli_along_x_y_z_GPa": [44.9, 44.9, 43.8], "linear_compressibilities_along_x_y_z_per_TPa": [11.0, 11.0, 16.7], "longitudinal_sound_speed_km_per_s": 4.03, "transverse_sound_speed_km_per_s": 2.26, "mean_sound_speed_km_per_s": 2.51, "debye_temperature_K": 312, "minimum_lattice_thermal_conductivity_W_per_m_K": 0.83}, "structure": {"cell": {"a": 5.588, "c": 14.282}, "sites": [["K", "2b", 0, 0, 0.25], ["K", "4f", "1/3", "2/3", 0.5902], ["Si", "2a", 0, 0, 0], ["N", "2c", "1/3", "2/3", 0.25], ["O", "6h", 0.4629, 0.9258, 0.25], ["F", "12k", 0.1431, 0.2862, 0.0684]], "relaxed_in": "r²SCAN", "starting_structure": "a calculated one from the Materials Project"}, "ground_state": {"method": "r²SCAN", "program": "dft", "energy_above_hull_meV_per_atom": 0, "magnetic_order": "none"}, "run_times": {"this_property": ["r²SCAN relaxation in a fixed cell for the elastic constants, 5 runs (28 atoms, 54 k-points): from 10 s (1 step) to 26 s (6 steps) on 16 vCPUs (AMD EPYC), summing to 97 s."]}}